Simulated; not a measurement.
{"fragment": "Ti(CH3CH(CH3)O)3", "formula": "TiC9H21O3", "face": "C54-TiSi₂(131)", "about": "Part of a network of reactions for the thermal atomic layer deposition of TiSi2 on itself. The slab was cut from the crystal at rev-vdW-DF2's lattice (a = 4.805, b = 8.267, c = 8.541 Å), and is 7.5 Å thick, with its lowest 50% of atoms held and Si and Ti outermost. In rev-vdW-DF2 its surface energy is 10% above that of the lowest face that was tried, (111), at chemical potentials midway between those of the film's equilibria with its two neighbouring solids. In rev-vdW-DF2's tests of this slab with Cl, CO and an adatom, a finer k-mesh than the energies' moved an energy of adsorption by up to 0.01 eV (0.8%), a wider cell (where the site was the same) by 0.008 eV (0.5%), and more held layers by 0.01 eV (0.7%), where the percentages are of those energies' mean size. By rev-vdW-DF2's static energies this ending would take up more Si even at the film's Si-poor limit, so a lone fragment here binds to a face that would probably be partly covered. The film is taken to be this form of the crystal, though it may grow in another, or be amorphous.", "method": "Plane-wave PAW DFT. rev-vdW-DF2 made the structures and vibrations, from starts that learned potentials proposed, and r²SCAN+rVV10, optB88-vdW and RPBE are single points on those structures. optB88-vdW is close kin to rev-vdW-DF2, so their agreement shows little, and RPBE has no dispersion, so it binds large fragments too weakly. A star marks what is adsorbed. Each fragment is alone in its cell on a clean face, where a film that grows is crowded and rough. Energies are electronic, with no zero-point energy unless they say so. The slab is Ti40Si80, with its lowest 60 atoms held, in a cell of 1.84 nm² by 27.5 Å, with a dipole correction. Its k-mesh is 2×2 shifted for structures and 3×3 for energies, which are extrapolated from a Gaussian smearing of 0.2 eV. Each energy had a search for lower electronic states. rev-vdW-DF2's also tested for a magnet, and the other methods have spin only where it found one. Free molecules and solids were relaxed in rev-vdW-DF2 too, in cells and meshes of their own, and each method has one cutoff for them and the slab. Atoms count as bonded within 1.22 times the sum of their covalent radii plus 0.1 Å, and hollows of different stacking aren't told apart. Wavenumbers are with the slab held still, so by the reduced mass the stretch of a bond to one of its atoms is too low, by up to about half where that atom is much the lighter.", "search": "The learned potential PET-MAD relaxed 112 starts, which were made by docking it at random sites. It then tried 96 changes to the lowest. Another learned potential relaxed 144 more starts. DFT relaxed 4 of the proposed structures.", "known_errors": ["Against 9 binding energies of H, O and small molecules on Ru, Rh and Ir, derived from measurements, the mean absolute error was 0.33 eV (29% of the mean size) in rev-vdW-DF2, 0.49 (43%) in r²SCAN+rVV10, 0.33 (29%) in optB88-vdW and 0.29 (25%) in RPBE. In rev-vdW-DF2, all of them were too strong. RPBE's error is mostly that of NH₃ and two alkanes, which it binds too weakly or not at all. In rev-vdW-DF2, 7 differences between them of over 0.2 eV (0.61 on average) were 25% off, and 100% had the right sign. So rev-vdW-DF2 missed our pass mark (0.2 eV and 25%, with differences under 50% off and 85% right in sign). Trends between faces are barely tested. No measured case had a halogen, a precursor or a large ligand, or was on Mo or a compound.", "In all 26 whole reactions that were checked against tabulated enthalpies (of metal halides, carbonyls and RuO₄), all four methods put the way from the gaseous precursor to the film too far uphill, by a mean 1.6 to 1.9 eV a molecule (47% to 57% of the mean size). Their spread doesn't show this error, and how it's shared among the steps is unknown.", "A random 75 early fragments were searched again, about three times as hard and from another seed. In rev-vdW-DF2 that found a state over 0.1 eV lower (3% of a mean formation energy) in 6 of them, by at most 0.8 eV. The larger ones among them had had about 50 to 65 starts on PET-MAD, where later ones have 112."], "formation_energy_eV": {"reaction": "Ti(solid) + 9 CH4(g) + 3 H2O(g) → Ti(CH3CH(CH3)O)3* + 10.5 H2(g)", "rev-vdW-DF2": -1.08, "r²SCAN+rVV10": -0.71, "optB88-vdW": -1.58, "RPBE": 2.59, "range": "4.17 eV, 280% of their mean size (0.87 eV without RPBE)", "signs": "differ, but only by RPBE's"}, "in_rev-vdW-DF2": {"bonded": "Ti to 3 Si and 2 Ti; O to 1 Ti (×2)", "bonds_to_the_slab_Å": {"Ti1–Si(s)": [2.61, 2.8, 2.8], "Ti1–Ti(s)": [3.02, 3.04], "O12–Ti(s)": [2.0], "O34–Ti(s)": [2.0]}, "own_bonds_Å": {"C2–C6": 1.52, "C6–C8": 1.52, "Ti1–O12": 1.98, "C6–O12": 1.46, "C13–C17": 1.52, "C17–C19": 1.52, "Ti1–O23": 1.79, "C17–O23": 1.42, "C24–C28": 1.52, "C28–C30": 1.52, "Ti1–O34": 1.97, "C28–O34": 1.46}, "bader_charge_e": -0.07, "bader_charges_e": {"Ti1": 1.75, "C2": 0.02, "C6": 0.46, "C8": 0.02, "O12": -1.16, "C13": 0.03, "C17": 0.51, "C19": 0.02, "O23": -1.09, "C24": 0.02, "C28": 0.46, "C30": 0.01, "O34": -1.16}, "work_function_eV": {"clean": 4.37, "with_it": 3.61}, "d_band_centre_of_the_bonded_atoms_when_clean_eV": 0.95, "largest_move_of_a_slab_atom_Å": 0.19, "wavenumbers_cm-1": "20 32 43 51 55 62 72 76 79 100 107 117 147 155 169 193 224 229 237 248 260 269 291 301 307 358 368 402 404 423 431 436 451 549 560 595 812 815 845 900 901 901 902 907 914 915 916 988 1083 1088 1103 1120 1121 1123 1146 1152 1154 1306 1308 1310 1312 1326 1328 1341 1348 1349 1358 1364 1365 1420 1421 1423 1426 1427 1430 1435 1438 1438 1445 1446 1453 2846 2891 2906 2928 2930 2933 2933 2937 2939 2998 3000 3000 3005 3006 3007 3011 3012 3015 3016 3019 3022", "poses_and_their_eV_above_it_on_the_structures_mesh": [["Ti to 3 Si and 2 Ti; O to 1 Ti (×2)", 0.0], ["Ti to 3 Si and 2 Ti; O to 1 Ti (×2)", 0.09]], "structure_Å": "Ti1 0.00 0.00 1.68; C2 -0.41 -3.40 3.51; H3 -0.35 -4.24 2.80; H4 -1.37 -2.89 3.36; H5 -0.38 -3.81 4.54; C6 0.75 -2.45 3.30; H7 0.67 -1.61 4.01; C8 2.11 -3.11 3.44; H9 2.23 -3.49 4.47; H10 2.20 -3.96 2.74; H11 2.92 -2.40 3.22; O12 0.64 -1.85 1.97; C13 -2.90 -0.17 4.63; H14 -2.15 -0.19 5.43; H15 -3.85 0.18 5.06; H16 -3.05 -1.20 4.26; C17 -2.46 0.74 3.49; H18 -3.22 0.71 2.69; C19 -2.26 2.19 3.92; H20 -1.50 2.26 4.72; H21 -1.94 2.80 3.07; H22 -3.20 2.61 4.31; O23 -1.25 0.24 2.94; C24 3.05 1.28 3.58; H25 3.80 1.62 2.85; H26 3.39 1.54 4.59; H27 2.98 0.18 3.50; C28 1.70 1.93 3.30; H29 0.95 1.56 4.02; C30 1.74 3.45 3.35; H31 2.49 3.84 2.64; H32 2.02 3.78 4.36; H33 0.76 3.88 3.10; O34 1.23 1.51 1.98; Si(s) 1.47 -0.24 -0.70; Si(s) -1.38 -1.05 -0.52; Si(s) -1.35 1.41 -0.06; Ti(s) 0.64 -2.50 0.07; Ti(s) 1.37 2.18 0.10"}, "run_times": ["a search for a fragment's poses with the learned potential PET-MAD (154 atoms): 1,650 s on 16 vCPUs (AMD EPYC).", "relaxations with a learned potential, and not DFT (154 atoms): 43 s on one shared H100.", "rev-vdW-DF2 relaxation of a slab, 5 runs (120 to 154 atoms): 102 to 852 s each on 16 vCPUs (AMD EPYC, Intel Xeon).", "rev-vdW-DF2 single point on a slab, with a search for lower electronic states, 3 runs (120 to 154 atoms): 76 to 563 s each on 16 vCPUs (AMD EPYC, Intel Xeon).", "r²SCAN+rVV10 single point on a slab, with a search for lower electronic states, 2 runs (120 to 154 atoms): 217 to 242 s each on 16 vCPUs (AMD EPYC).", "optB88-vdW single point on a slab, with a search for lower electronic states, 2 runs (120 to 154 atoms): 114 to 125 s each on 16 vCPUs (AMD EPYC).", "RPBE single point on a slab, with a search for lower electronic states, 2 runs (120 to 154 atoms): 221 to 330 s each on 16 vCPUs (Intel Xeon).", "rev-vdW-DF2 force constants of an adsorbate by finite differences in the DFT code, 6 runs (154 atoms): 862 to 1,692 s each on 16 vCPUs (AMD EPYC, Intel Xeon)."]}